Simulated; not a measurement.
{"fragment": "Al(CH3CH(CH2)CH3)2Cl", "formula": "AlC8H18Cl", "abbreviations": {"CH3CH(CH2)CH3": "isobutyl, C4H9"}, "face": "RuAl(110)", "about": "Part of a network of reactions for the thermal atomic layer deposition of RuAl on itself. The slab was cut from the crystal at rev-vdW-DF2's lattice (a = 2.993 Å), and is 6.3 Å thick, with its lowest 50% of atoms held and Al and Ru outermost. In rev-vdW-DF2 its surface energy is 42% above that of the lowest face that was tried, (100), at chemical potentials midway between those of the film's equilibria with its two neighbouring solids. In rev-vdW-DF2's tests of this slab with Cl, CO and an adatom, a finer k-mesh than the energies' moved an energy of adsorption by up to 0.007 eV (0.4%), a wider cell (where the site was the same) by 0.01 eV (0.6%), and more held layers by 0.05 eV (2.7%), where the percentages are of those energies' mean size. The clean slab has no moment in rev-vdW-DF2, but r²SCAN+rVV10 has a magnetic state that is 1 meV an atom lower, which isn't used.", "method": "Plane-wave PAW DFT. rev-vdW-DF2 made the structures and vibrations, from starts that learned potentials proposed, and r²SCAN+rVV10, optB88-vdW and RPBE are single points on those structures. optB88-vdW is close kin to rev-vdW-DF2, so their agreement shows little, and RPBE has no dispersion, so it binds large fragments too weakly. A star marks what is adsorbed. Each fragment is alone in its cell on a clean face, where a film that grows is crowded and rough. Energies are electronic, with no zero-point energy unless they say so. The slab is Al56Ru56, with its lowest 56 atoms held, in a cell of 1.77 nm² by 25 Å, with a dipole correction. Its k-mesh is 2×2 shifted for structures and 3×3 shifted for energies, which are extrapolated from a Gaussian smearing of 0.2 eV. Each energy had a search for lower electronic states. rev-vdW-DF2's also tested for a magnet, and the other methods have spin only where it found one. Free molecules and solids were relaxed in rev-vdW-DF2 too, in cells and meshes of their own, and each method has one cutoff for them and the slab. Atoms count as bonded within 1.22 times the sum of their covalent radii plus 0.1 Å, and hollows of different stacking aren't told apart. Wavenumbers are with the slab held still, so by the reduced mass the stretch of a bond to one of its atoms is too low, by up to about half where that atom is much the lighter.", "search": "The learned potential PET-MAD relaxed 112 starts, which were made by docking it at random sites. It then tried 96 changes to the lowest. Another learned potential relaxed 144 more starts. DFT relaxed 4 of the proposed structures.", "known_errors": ["Against 9 binding energies of H, O and small molecules on Ru, Rh and Ir, derived from measurements, the mean absolute error was 0.33 eV (29% of the mean size) in rev-vdW-DF2, 0.49 (43%) in r²SCAN+rVV10, 0.33 (29%) in optB88-vdW and 0.29 (25%) in RPBE. In rev-vdW-DF2, all of them were too strong. RPBE's error is mostly that of NH₃ and two alkanes, which it binds too weakly or not at all. In rev-vdW-DF2, 7 differences between them of over 0.2 eV (0.61 on average) were 25% off, and 100% had the right sign. So rev-vdW-DF2 missed our pass mark (0.2 eV and 25%, with differences under 50% off and 85% right in sign). Trends between faces are barely tested. No measured case had a halogen, a precursor or a large ligand, or was on Mo or a compound.", "In all 26 whole reactions that were checked against tabulated enthalpies (of metal halides, carbonyls and RuO₄), all four methods put the way from the gaseous precursor to the film too far uphill, by a mean 1.6 to 1.9 eV a molecule (47% to 57% of the mean size). Their spread doesn't show this error, and how it's shared among the steps is unknown.", "A random 75 early fragments were searched again, about three times as hard and from another seed. In rev-vdW-DF2 that found a state over 0.1 eV lower (3% of a mean formation energy) in 6 of them, by at most 0.8 eV. The larger ones among them had had about 50 to 65 starts on PET-MAD, where later ones have 112."], "first_starts_that_became_something_else_on_PET-MAD": {"Al(CH3CH(CH2)CH3)2* + Cl*": 19}, "adsorption_energy_eV": {"reaction": "Al(CH3CH(CH2)CH3)2Cl(g) → Al(CH3CH(CH2)CH3)2Cl*", "rev-vdW-DF2": -2.61, "r²SCAN+rVV10": -2.96, "optB88-vdW": -2.6, "RPBE": -0.54, "range": "2.42 eV, 111% of their mean size (0.36 eV without RPBE)", "signs": "agree"}, "formation_energy_eV": {"reaction": "Al(solid) + 8 CH4(g) + HCl(g) → Al(CH3CH(CH2)CH3)2Cl* + 7.5 H2(g)", "rev-vdW-DF2": 1.4, "r²SCAN+rVV10": 1.66, "optB88-vdW": 1.17, "RPBE": 4.71, "range": "3.54 eV, 158% of their mean size (0.49 eV without RPBE)", "signs": "agree"}, "desorption": {"about": "Whole, by detailed balance with an ideal gas, assuming that every collision sticks with no barrier, on 15 sites a nm². It may react sooner. The adsorbate's atoms vibrate harmonically on a rigid slab, with imaginary modes and those under 50 cm⁻¹ raised to that, which understates the entropy of what is loosely bound.", "°C": [200, 300, 400], "rev-vdW-DF2_zero_point_change_on_adsorbing_eV": -0.07, "free_energy_of_adsorption_at_10_Pa_eV": {"rev-vdW-DF2": [-1.11, -0.79, -0.47], "r²SCAN+rVV10": [-1.46, -1.14, -0.82], "optB88-vdW": [-1.1, -0.78, -0.46]}, "log10_rate_constant_per_s": {"rev-vdW-DF2": [-8.0, -3.2, 0.2], "r²SCAN+rVV10": [-11.8, -6.3, -2.5], "optB88-vdW": [-7.9, -3.1, 0.3], "range": [3.9, 3.2, 2.8]}, "unbound_at_this_structure_or_too_weakly_bound_for_a_rate_in": ["RPBE"]}, "in_rev-vdW-DF2": {"bonded": "Al to 1 Al and 2 Ru; C to 1 Ru; H to 1 Ru; Cl to 1 Ru", "bonds_to_the_slab_Å": {"Al1–Ru(s)": [2.49, 2.71], "Al1–Al(s)": [2.67], "C2–Ru(s)": [2.35], "H6–Ru(s)": [2.01], "Cl28–Ru(s)": [2.61]}, "own_bonds_Å": {"Al1–C2": 2.2, "Al1–H4": 2.02, "C2–C5": 1.54, "C5–H6": 1.14, "C5–C7": 1.52, "C5–C11": 1.53, "Al1–C15": 2.0, "C15–C18": 1.53, "C18–H19": 1.15, "C18–C20": 1.52, "C18–C24": 1.53, "Al1–Cl28": 2.25}, "bader_charge_e": 0.11, "bader_charges_e": {"Al1": 2.05, "C2": -0.47, "C5": 0.08, "C7": 0.02, "C11": 0.02, "C15": -0.65, "C18": 0.07, "C20": 0.02, "C24": 0.03, "Cl28": -0.74}, "work_function_eV": {"clean": 4.91, "with_it": 4.49}, "d_band_centre_of_the_bonded_atoms_when_clean_eV": -0.83, "largest_move_of_a_slab_atom_Å": 0.23, "wavenumbers_cm-1": "47 55 72 80 94 98 113 117 124 138 151 161 196 210 221 250 253 274 278 302 344 370 380 389 413 431 520 576 621 640 805 807 868 873 921 932 941 941 977 992 1043 1045 1107 1126 1138 1146 1161 1207 1211 1222 1239 1244 1344 1346 1360 1365 1375 1382 1422 1425 1427 1430 1440 1441 1446 1447 2361 2454 2652 2883 2915 2920 2923 2928 2935 2955 2975 2985 2989 2990 2997 3000 3001 3005", "poses_and_their_eV_above_it_on_the_structures_mesh": [["Al to 1 Al and 2 Ru; C to 1 Ru; H to 1 Ru; Cl to 1 Ru", 0.0], ["Al to 1 Al and 2 Ru; C to 1 Ru; H to 1 Ru; Cl to 1 Ru", 0.04], ["Al to 1 Al and 2 Ru; C to 1 Ru; H to 1 Ru; Cl to 1 Ru", 0.05], ["Al to 1 Al and 2 Ru; H to 1 Ru; Cl to 1 Ru", 0.21]], "structure_Å": "Al1 0.00 0.00 2.12; C2 2.17 0.19 2.46; H3 2.76 -0.74 2.43; H4 1.56 -0.01 3.39; C5 3.08 1.36 2.88; H6 3.64 1.74 1.96; C7 2.33 2.56 3.45; H8 1.58 2.95 2.74; H9 1.81 2.27 4.38; H10 3.02 3.38 3.68; C11 4.17 0.88 3.85; H12 4.85 1.70 4.11; H13 4.76 0.07 3.40; H14 3.71 0.51 4.78; C15 -1.05 1.27 3.25; H16 -0.57 2.26 3.10; H17 -0.86 1.00 4.31; C18 -2.56 1.43 3.07; H19 -2.77 1.56 1.94; C20 -3.35 0.21 3.52; H21 -4.43 0.35 3.35; H22 -3.03 -0.71 2.99; H23 -3.18 0.04 4.60; C24 -3.09 2.71 3.73; H25 -2.57 3.60 3.34; H26 -2.92 2.66 4.82; H27 -4.17 2.84 3.55; Cl28 -0.59 -2.11 2.63; Al(s) -0.90 1.08 -0.15; Ru(s) 1.56 0.25 0.19; Ru(s) -0.97 -1.54 0.11; Ru(s) 3.98 1.92 -0.01"}, "run_times": ["a search for a fragment's poses with the learned potential PET-MAD (140 atoms): 1,229 s on 16 vCPUs (Intel Xeon).", "relaxations with a learned potential, and not DFT (140 atoms): 35 s on one shared H100.", "rev-vdW-DF2 relaxation of a slab, 5 runs (112 to 140 atoms): 59 to 734 s each on 16 vCPUs (AMD EPYC, Intel Xeon).", "rev-vdW-DF2 single point on a slab, with a search for lower electronic states, 3 runs (112 to 140 atoms): 43 to 1,091 s each on 16 vCPUs (AMD EPYC, Intel Xeon).", "r²SCAN+rVV10 single point on a slab, with a search for lower electronic states, 2 runs (112 to 140 atoms): 177 to 779 s each on 16 vCPUs (AMD EPYC, Intel Xeon).", "optB88-vdW single point on a slab, with a search for lower electronic states, 2 runs (112 to 140 atoms): 190 to 302 s each on 16 vCPUs (Intel Xeon).", "RPBE single point on a slab, with a search for lower electronic states, 2 runs (112 to 140 atoms): 69 to 73 s each on 16 vCPUs (AMD EPYC, Intel Xeon).", "rev-vdW-DF2 force constants of an adsorbate by finite differences in the DFT code, 5 runs (140 atoms): 803 to 3,240 s each on 16 vCPUs (AMD EPYC, Intel Xeon)."]}